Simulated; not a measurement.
{"formula": "Rb3Cu2MgCl9", "space_group": "P-3m1", "property": "relaxed structure and formation energy", "method": {"name": "r²SCAN", "program": "dft", "known_error": "On oxides and halides in our tests, it missed measured formation enthalpies by 0.07 eV per atom and volumes by 1% on average. Its competing phases and elements may have used any of our builds. Put on one zero, their energies agreed within 0.13 meV per atom in nine of ten, but about one magnetic run in fifty ended in another state."}, "notes": ["A learned potential took the relaxation's first steps, and DFT finished it. No distortion of lower symmetry was looked for, except any that an order of spins or orbitals brings, so the crystal may be unstable against one.", "In our tests the cohesive energies of 22 transition metals missed by 0.4 eV per atom on average, and a compound carries its elements' errors in proportion.", "A label such as Rb1 counts that element's sites, in the structure's order.", "The formation energy is relative to bcc Rb, fcc Cu, hcp Mg and Cl₂ molecules.", "Our list of phases has no other structure of this formula, so none was compared.", "Its gap is called direct or indirect in the zone of the magnetic cell, which is twice as large as the crystal's primitive cell and folds its bands.", "r²SCAN can choose the wrong magnetic order, or give one to a crystal that really has none."], "caution": "Some of these results are doubtful; see the notes after them.", "structure": {"cell": {"a": 6.949, "c": 8.519}, "sites": [["Rb", "1a", 0, 0, 0], ["Rb", "2d", "1/3", "2/3", 0.3355], ["Cu", "2d", "1/3", "2/3", 0.8399], ["Mg", "1b", 0, 0, 0.5], ["Cl", "3e", 0.5, 0, 0], ["Cl", "6i", 0.1688, 0.8312, 0.6714]], "relaxed_in": "r²SCAN", "before_relaxation": {"source": "a calculated one from the Alexandria database", "space_group": "P-3m1", "cell": {"a": 7.014, "c": 8.612}, "sites": [["Rb", "1a", 0, 0, 0], ["Rb", "2d", "1/3", "2/3", 0.336], ["Cu", "2d", "1/3", "2/3", 0.8405], ["Mg", "1b", 0, 0, 0.5], ["Cl", "3e", 0.5, 0, 0], ["Cl", "6i", 0.1687, 0.8313, 0.6715]]}}, "values": {"formation_energy_eV_per_atom": -1.628, "energy_above_hull_meV_per_atom": 42, "cohesive_energy_eV_per_atom": 3.19, "band_gap_eV": 0.21, "gap_is_direct": true, "least_direct_gap_eV": 0.21, "density_g_per_cm3": 3.39, "volume_Å3_per_atom": 23.75, "magnetic_order": "antiferromagnetic", "kind_of_order_is_decided_in_this_method": false, "net_moment_μB_per_formula_unit": 0.0, "dimensions_of_bonding": 3, "is_polar": false, "nearest_neighbours_Å": {"Cu–Cl": 2.43, "Mg–Cl": 2.5, "Rb–Cl": 3.46}, "neighbours": {"Rb1": "12 Cl (6 at 3.46 and 6 at 3.47 Å) [RbCl₁₂ cuboctahedron]", "Rb2": "12 Cl (9 at 3.48 and 3 at 3.49 Å) [RbCl₁₂ cuboctahedron]", "Cu": "6 Cl (3 at 2.43 and 3 at 2.45 Å) [CuCl₆ octahedron]", "Mg": "6 Cl at 2.50 Å [MgCl₆ octahedron]", "Cl1": "2 Cu at 2.43 Å (180° apart) and 4 Rb (2 at 3.47 and 2 at 3.49 Å)", "Cl2": "1 Cu at 2.45 Å, 1 Mg at 2.50 Å and 4 Rb (1 at 3.46 and 3 at 3.48 Å)"}, "lowest_mixture_of_other_formulas": [{"formula": "RbCuCl3", "space_group": "I4/mcm", "share_of_atoms": 0.667, "formation_energy_eV_per_atom": -1.386, "structure_is_from": "the Materials Project"}, {"formula": "RbMgCl3", "space_group": "P6_3/mmc", "share_of_atoms": 0.333, "formation_energy_eV_per_atom": -2.238, "structure_is_from": "the Materials Project"}], "energy_above_that_mixture_meV_per_atom": 42}, "notes_on_the_results": {"notes": ["The hull is built from a list of measured and predicted phases of these elements, in the same method. Most of those were relaxed by a learned potential and then loosely by DFT, which in a few left the potential's cell as it was. Where a further search of such a phase's structure and magnetic order ended lower and lowers the hull, that result counts.", "Through its 6 Cl, Cu shares corners with 3 Cu (Cu–Cl–Cu 180°) and 3 Mg. Through its 6 Cl, Mg shares corners with 6 Cu. That count leaves out Rb.", "The magnetic order is undecided, since the states that were compared may fill their orbitals differently.", "In its magnetic order, a distortion strains the crystal by up to 1.2% and shifts atoms by up to 0.06 Å, which is averaged out in the structure that is given. Before that averaging, Cu has 6 Cl at 2.36 to 2.49 Å.", "Without a U, the gap in r²SCAN of a compound with moments on an open d shell can be several times too narrow."]}, "run_times": {"relaxation_and_ground_state": ["The learned potential PET-MAD, first guess at the structure, which DFT may not use (15 atoms): 14 s on 4 vCPUs (Intel Xeon).", "r²SCAN single point, 4 runs (15 atoms): from 18 s (100 k-points, light settings) to 64 s (100 k-points, spin-polarised, light settings) on 4 vCPUs (Intel Xeon), summing to 2.3 min.", "r²SCAN single point, 10 runs (spin-polarised): from 14 s to 46 s (both of those: 30 atoms, 72 k-points, light settings) on 16 vCPUs, summing to 4.5 min.", "r²SCAN relaxation, 2 runs (spin-polarised): 15 s (15 atoms, 135 k-points, 4 steps) and 42 s (30 atoms, 32 k-points, 5 steps) on 16 vCPUs (Intel Xeon).", "r²SCAN single point with band energies, 3 runs (30 atoms, 144 k-points, spin-polarised): from 1.8 min (bands at 26 k-points) to 3.1 min (bands at 77 k-points) on 16 vCPUs (Intel Xeon), summing to 7.7 min.", "Together these used 3.7 vCPU-hours."]}}